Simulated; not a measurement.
{"formula": "Ag4MnTe4", "space_group": "I-42m", "property": "magnetic ground state among collinear orders", "method": {"name": "r²SCAN+rVV10", "program": "dft", "known_error": "On metals of V to Ni other than oxides and halides in our tests, it told rightly whether a magnet has a net moment or is an antiferromagnet in 82 of 96, made strong magnets' net moments 14% too large on average, and gave moments to 13 of 22 that have no magnetic order. Its competing phases and elements may have used any of our builds. Put on one zero, their energies agreed within 0.13 meV per atom in nine of ten, but about one magnetic run in fifty ended in another state."}, "notes": ["The moments are spins alone, and a site's is that within a sphere whose radius is about 0.4 of its atom's shortest bond.", "A label such as Ag2 counts that element's sites, in the structure's order.", "The values with spin–orbit coupling rest on a further run, with no atom moved and the spins started along c. All the others leave it out.", "Plain r²SCAN's moments in the antiferromagnetic metals that we tested were about right where the measured ones are large, but 1 to 2 μB too high where those are about 2 μB or less. Plain r²SCAN also gives moments, small or large, to many metals that have no magnetic order."], "caution": "Some of these results are doubtful; see the notes after them.", "structure": {"cell": {"a": 6.289, "c": 12.904}, "sites": [["Ag", "4c", 0, 0.5, 0], ["Ag", "4e", 0, 0, 0.2416], ["Mn", "2a", 0, 0, 0], ["Te", "8i", 0.2543, 0.2543, 0.1244]], "relaxed_in": "r²SCAN+rVV10", "starting_structure": "a calculated one from the Alexandria database"}, "values": {"magnetic_order": "antiferromagnetic", "kind_of_order_is_decided_in_this_method": false, "net_moment_μB_per_formula_unit": 0.0, "site_moments_μB": {"Ag2": [0.03, -0.03], "Mn": [4.19, -4.19], "Te": [0.06, -0.06, 0.02, -0.02]}, "with_spin_orbit": {"sizes_of_spin_moments_μB": {"Mn": 4.21}}, "without_it_on_the_same_k_points": {"sizes_of_spin_moments_μB": {"Mn": 4.2}}, "list_of_orders": [{"order": "the ground state's order (spins opposed in all of the Mn–Mn pairs at 6.32 Å and half at 7.79 Å)", "energy_meV_per_magnetic_atom": -13.6}, {"order": "parallel spins", "energy_meV_per_magnetic_atom": 0}, {"order": "spins opposed in half of the Mn–Mn pairs at 6.32 Å and half at 7.79 Å", "energy_meV_per_magnetic_atom": 5.2}, {"order": "spins opposed in none of the Mn–Mn pairs at 6.32 Å and all at 7.79 Å", "energy_meV_per_magnetic_atom": 27}]}, "ground_state": {"method": "r²SCAN+rVV10", "program": "dft", "energy_above_hull_meV_per_atom": 108}, "notes_on_the_results": {"notes": ["By their coarse meshes of k-points, the list's energies can be several meV off.", "The magnetic order is undecided, since the lowest states are too close to rank with confidence. One of them has a net moment of 3.5 μB per formula unit, and the values are for another. Spins are opposed in all of the Mn–Mn pairs at 6.29 Å and in half at 7.84 Å. The spins form alternating (110) layers, 4.4 Å apart. With its spins parallel, the net moment is 3.52 μB per formula unit, which counts the spin outside the spheres too.", "This is the lowest state found from six collinear starts. The list's distances and energies, per Mn, are from rougher runs with fewer k-points, on the structure relaxed from parallel spins. With the two compared states relaxed and with the full k-points, this state lies 1.9 meV per Mn below parallel spins.", "In its magnetic order, a distortion strains the crystal by up to 0.3% and shifts atoms by up to 0.03 Å, which is averaged out in the structure that is given."]}}